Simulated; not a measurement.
{"formula": "TaNbSe3", "space_group": "P2_1/m", "property": "orbital make-up of the electronic states", "method": {"name": "r²SCAN, with Löwdin's projections of the states", "program": "our DFT code", "known_error": "In our tests on 61 crystals, our DFT code and VASP agreed within 0.05 eV on a centre and 1 point on a share nine times in ten, but another choice of orbitals often changes a share by 10 to 60% of itself, and typically moves a centre by 0.1 eV, or by 0.3 for an early metal's d and 0.7 for a metal's p."}, "notes": ["Our DFT code projects the states on free atoms' orbitals, made orthogonal by Löwdin's method, and our own script averages over energy, so counts and shares are approximate.", "A shell's centre is the mean energy of the middle 80% of its filled states, over all its element's atoms, and its marks are the means around their 10% and 90% points. Its count includes its share of the bonds, so a formally empty shell has one too.", "Energies are from the Fermi level, and states are counted down to −17 eV. A shell may have gaps between its marks, so its centre is a mean and needn't be a level. Weight in a distant band can pull a mark far out, and the centre too.", "Densities of states are of both spins, and are converged to about 5%, except beside narrow peaks and in dips. Those at the Fermi level are averaged over about 0.1 eV, so beside a steep edge they take in its tail.", "The rest of the states lies in shells that aren't named, such as most elements' outer s, or in no orbital, as between the atoms. Most metals' empty p shells aren't projected on, so their neighbours' counts and shares take in part of that weight.", "These states are calculated without spin–orbit coupling, which would split Se 4p and Ta 5d."], "structure": {"cell": {"a": 6.621, "b": 3.456, "c": 9.282, "beta": 104.37}, "sites": [["Ta", "2e", 0.1148, 0.25, 0.1347], ["Nb", "2e", 0.3257, 0.25, 0.5028], ["Se", "2e", 0.5225, 0.25, 0.2957], ["Se", "2e", 0.7311, 0.25, 0.0119], ["Se", "2e", 0.9653, 0.25, 0.6609]], "relaxed_in": "r²SCAN", "starting_structure": "a calculated one, made by putting other elements into a structure from the Materials Project or the Crystallography Open Database and relaxing it with the learned potential PET-OMat"}, "values": {"filled_shells": {"Ta 5d": {"electrons_per_atom": 4.0, "centre_eV": -3.14, "lower_mark_eV": null, "upper_mark_eV": -0.5}, "Nb 4d": {"electrons_per_atom": 4.2, "centre_eV": -2.71, "lower_mark_eV": null, "upper_mark_eV": -0.5}, "Se 4p": {"electrons_per_atom": 4.4, "centre_eV": -4.03, "lower_mark_eV": -6.1, "upper_mark_eV": -2.1}}, "states_at_the_fermi_level_per_eV_per_atom": 0.32, "mean_states_per_eV_per_atom_in_ranges_from_the_fermi_level": {"−1.5 to 0 eV": 0.5, "−0.3 to 0 eV": 0.42, "0 to 0.3 eV": 0.38, "0 to 1.5 eV": 0.4}, "shares_at_the_fermi_level_percent": {"Ta 5d": 47, "Nb 4d": 28, "Se 4p": 21, "the rest": 4}, "states_at_the_fermi_level_per_eV_per_atom_of_its_element": {"Ta 5d": 0.75, "Nb 4d": 0.45, "Se 4p": 0.11}}, "ground_state": {"method": "r²SCAN", "program": "our DFT code", "energy_above_hull_meV_per_atom": 24, "magnetic_order": "none"}, "notes_on_the_results": {"notes": ["Part of Ta 5d lies far down, among the s bands, which pull its lower mark down to −8.7 eV, so that isn't given as a value.", "Part of Nb 4d lies far down, among the s bands, which pull its lower mark down to −7.7 eV, so that isn't given as a value.", "Within 1.5 eV of the Fermi level the density of states, per eV and atom and averaged over about 0.1 eV, is highest (0.66) at −0.75 eV. It stays above half of that from −1.58 to −0.03 eV, which reaches beyond those 1.5 eV. Within 1.5 eV of the Fermi level it is lowest (0.22) at +0.65 eV."]}, "run_times": {"this_property": ["Our DFT code, r²SCAN single point with density of states (10 atoms, 240 k-points, 1,520-point k-mesh for the density of states): 41 s on 16 vCPUs (AMD EPYC)."]}}